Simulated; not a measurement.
{"kind": "a ferroelectric domain wall's energy and its barrier to moving", "material": "HfO₂", "phase": "the polar orthorhombic phase (Pca2₁), with its long axis a, its polar and spacer layers of oxygen stacked along b, and its polar axis c. Its non-polar parent is taken as the cubic fluorite", "condition": "a bulk crystal strained across its polar axis, by +2% in both directions, with c relaxed, as in a film", "wall": "180° wall on (010), with the tetragonal pattern reversed and the polar layers in register, which is locally Pbca", "domains": "B is A under the operation (a,b,−c) about a cation's site of the cubic fluorite. The tetragonal pattern is the oxygen columns' alternating shift along a.", "route": "As the wall moves, each oxygen stays within its own tetrahedron of cations. A layer at the wall can shear into the monoclinic phase, which may be lower, and isn't counted as a form of this wall.", "method": "Plane-wave PAW DFT at 0 K, with no applied field and no zero-point energy, in our DFT code, whose builds are named with the runs below. The main method is r²SCAN+rVV10, on whose forces the structures were relaxed. The periodic cell has 132 sites and two walls, and is 56 Å long. Its first two vectors are the single domain's, and its third was free, under that domain's own stress, so that the energies are enthalpies. The two domains were joined at a plane and relaxed, from 1 start. The learned potential PET-MAD then relaxed 15 shaken or shifted copies of one wall, and found no other low form that passed our tests, which bar a sheared one. The step is a climbing elastic band of 11 images, on which one wall moves by 5.12 Å to its next like place, everywhere at once. PET-MAD relaxed 4 starting paths, and DFT 2 of them, with steps that the potential proposed. In r²SCAN+rVV10, r²SCAN and PBEsol that gave a higher route than a band that began from r²SCAN+rVV10's in Hf₀.₅Zr₀.₅O₂ at a biaxial strain of +2%, where the domains slide past each other along y during the step, and the lower one counts. The barrier counts from the wall's own form, and a band can pass a monoclinic layer that lies lower than its images show. For those starts and steps, a rough term for long-range electric fields was added to the potential. All that was done again in r²SCAN and PBEsol, each from its own relaxed crystal. The values in LDA and HSE06 are single points on the main method's structures, stretched to each one's own lattice, which tend to agree better than separate relaxations would. Our DFT code's energies are on a 4×4×1 k-mesh through Γ, where the relaxations had it shifted, at a cutoff of 540 eV (510 in HSE06). Its search for lower electronic states was on for each of those points, which were closed shells, without spin. A real wall moves far more easily, by small nuclei and with the help of heat.", "numerical_checks": "In a few early wurtzites and PbTiO₃, VASP's wall energies and barriers on the same structures lay within 3% of these. In 19 walls a search three times as wide changed no energy by over 0.1%, and lowered no barrier by over 3.4 mJ/m² (7%). In short cells of 17 wurtzites and PbTiO₃ the RPA's wall energies lay 3 to 14% over r²SCAN's, and its barriers within 9%. In AgI, CuI and CuBr its energies were 25 to 290% higher, and its barriers up to 41%. In nine fluorites its energies lay within 3%, but for the Pbca wall's, which were about 10 mJ/m² (35 to 71%) lower, and its barriers were up to 54% higher. In longer cells GaN's values moved by under 1%, and the energy and barrier of PbTiO₃'s 90° wall by 1.5 and 11%.", "series": ["The 180° wall on (010), with the tetragonal pattern reversed and the polar layers in register, which is locally Pbca, moving so that each oxygen stays within its own tetrahedron of cations, in bulk HfO₂ that is strained across its polar axis, changing the biaxial strain"], "lab_check": "No measured wall energy, barrier or binding energy was found for HfO₂ or ZrO₂, so these values are unchecked. Of the first twelve 180° walls calculated in Hf₀.₅Zr₀.₅O₂, the main method's lowest is the one that is locally Pbca, which is the one that has been imaged (PMC8814215). That is a weak test, since earlier calculations agree. A preprint's line scans find more La at two of HfO₂'s walls than in the domains (arXiv:2603.15041), and our mark, set beforehand, was that La paired with a vacancy binds by over 0.05 eV at more than half of the walls. It does so at four of the six that were calculated, one of them by only 0.07 eV, and the other two give no binding, since the vacancy hops. That too is weak, as it tests only a sign, and our rule for telling a hop was settled after those runs.", "doubts": ["Some of these results are doubtful; see the notes after them."], "wall_energy_mJ_per_m2": {"r²SCAN+rVV10": 9.4, "r²SCAN": 27.7, "PBEsol": 11.9, "LDA": -4.2, "HSE06": 34.0}, "barrier_to_one_step_mJ_per_m2": {"r²SCAN+rVV10": 648.3, "r²SCAN": 555.2, "PBEsol": 578.0, "HSE06": 523.5}, "frame": "The wall lies in the xy plane, with the domain A above it and B below, and a step moves it upwards, so that B grows. From the non-polar parent, A's cations are shifted against its anions towards +x, and B's towards −x, and at a 90° wall both towards +z as well. A row is a line of atoms along x.", "in_r²SCAN+rVV10": {"single_domain": {"lattice_Å": {"a": 5.336, "b": 5.118, "c": 4.986}, "tensile_stress_GPa": {"a": 8.5, "b": 9.2, "c": 0.0}, "change_of_polarisation_as_the_wall_passes_by_Berry_phases_µC_per_cm2": 93.4}, "expansion_across_the_wall_pm": -4, "offset_of_A's_cation_lattice_from_B's_along_x_and_y_pm": [-10, 0], "rows_across_the_wall": {"columns": "element, height above the wall (Å), shift along x (Å) from the middle of its four cations in the cubic parent", "rows": ["O -7.7 0.543", "O -7.7 0.546", "O -5.1 -0.007", "O -5.1 -0.006", "O -2.6 0.578", "O -2.6 0.590", "O 0.0 0.014", "O 0.0 -0.014", "O 2.6 -0.590", "O 2.6 -0.578", "O 5.1 0.007", "O 5.1 0.007", "O 7.7 -0.545", "O 7.7 -0.543"]}, "bonds_and_charges": {"about": "An ion's neighbours are the counter-ions within 1.27 times the mean of its three shortest bonds.", "in_a_domain": {"O": {"least_and_most_Bader_charge": [-1.37, -1.36]}, "Hf": {"ions_by_number_of_neighbours": {"7": 4}, "shortest_mean_longest_bond_Å": [2.045, 2.163, 2.3], "least_and_most_Bader_charge": [2.74, 2.74]}}, "within_2.9_Å_of_the_wall": {"O": {"least_and_most_Bader_charge": [-1.38, -1.36]}, "Hf": {"ions_by_number_of_neighbours": {"7": 4}, "shortest_mean_longest_bond_Å": [2.049, 2.16, 2.224], "least_and_most_Bader_charge": [2.74, 2.74]}}, "the_same_at_the_top_of_the_step": {"O": {"least_and_most_Bader_charge": [-1.39, -1.34]}, "Hf": {"ions_by_number_of_neighbours": {"6": 1, "7": 3}, "shortest_mean_longest_bond_Å": [2.026, 2.167, 2.63], "least_and_most_Bader_charge": [2.72, 2.74]}}}, "step": {"wall's_area_in_the_cell_Å2": 26.6, "images'_energies_meV": [0, 46, 612, 933, 1077, 941, 913, 1077, 1014, 874, 572, 54, 0], "share_of_the_step's_dipole_by_formal_charges": [0.0, 0.02, 0.11, 0.28, 0.37, 0.49, 0.5, 0.62, 0.69, 0.73, 0.89, 0.98, 1.0], "furthest_move": "O, by 1.75 Å", "order": "The cell's 2 moving rows go together.", "field_that_would_tilt_every_image_below_the_start_to_first_order_MV_per_cm": 70.0}}, "in_r²SCAN": {"lattice_Å": {"a": 5.351, "b": 5.131, "c": 5.005}, "tensile_stress_GPa": {"a": 7.7, "b": 9.0, "c": 0.0}, "change_of_polarisation_as_the_wall_passes_by_Berry_phases_µC_per_cm2": 87.5}, "in_PBEsol": {"lattice_Å": {"a": 5.333, "b": 5.118, "c": 4.983}, "tensile_stress_GPa": {"a": 8.1, "b": 8.8, "c": 0.0}, "change_of_polarisation_as_the_wall_passes_by_Berry_phases_µC_per_cm2": 94.2}, "band_edges": {"about": "On the k-mesh, with the potentials lined up in the middles of the domains.", "r²SCAN+rVV10": {"gap_of_a_single_domain_eV": 4.979, "gap_of_the_cell_with_walls_eV": 4.825, "shifts_of_its_valence_and_conduction_edges_eV": [0.0, -0.16]}, "HSE06": {"gap_of_a_single_domain_eV": 6.106, "gap_of_the_cell_with_walls_eV": 5.959, "shifts_of_its_valence_and_conduction_edges_eV": [0.0, -0.15]}}, "structure_in_r²SCAN+rVV10": {"about": "The atoms within 5.5 Å of the plane where the domains were joined, in Å.", "cell": [[4.986, 0.0, 0.0], [0.0, 5.336, 0.0], [0.0, 0.001, 56.226]], "atoms": ["O 1.291 1.453 -4.923", "O 3.784 1.214 -4.923", "O 1.292 4.123 -5.288", "O 3.785 3.880 -5.288", "Hf 0.054 2.844 -3.908", "Hf 2.547 -0.177 -3.908", "O 1.861 0.694 -2.174", "O 4.354 1.973 -2.174", "O 1.873 3.361 -2.922", "O 4.367 4.642 -2.923", "Hf 0.020 0.182 -1.184", "Hf 2.512 2.484 -1.184", "O 1.264 1.391 0.208", "O 3.756 1.275 0.208", "O 1.236 3.943 -0.213", "O 3.729 4.059 -0.213", "Hf -0.013 2.850 1.179", "Hf 2.480 -0.184 1.179", "O 0.627 1.973 2.918", "O 3.119 0.693 2.918", "O 0.638 4.641 2.169", "O 3.131 3.361 2.169", "Hf -0.047 0.175 3.904", "Hf 2.446 2.491 3.903", "O 1.208 1.211 5.284", "O 3.701 1.455 5.284", "O 1.208 3.881 4.918", "O 3.701 4.120 4.918"]}, "notes_on_the_results": {"doubts": ["LDA and HSE06 may have a lower path of their own."]}, "run_times": ["r²SCAN+rVV10 relaxation of the unit cell in our DFT code, with starts or steps proposed by the learned potential PET-MAD, and its Berry phases, 4 runs (12 atoms): 55 to 108 s each on 8 vCPUs (AMD EPYC).", "r²SCAN+rVV10 relaxations and elastic bands of a clean wall in our DFT code, with starts or steps proposed by the learned potential PET-MAD and a rough term for long-range fields, 2 runs (132 atoms): 9,450 to 11,994 s each on 16 vCPUs (AMD EPYC).", "r²SCAN+rVV10 elastic band of a clean wall in our DFT code, with starts or steps proposed by the learned potential PET-MAD and a rough term for long-range fields (132 atoms): 3,345 s on 16 vCPUs (Intel Xeon).", "r²SCAN+rVV10 single points in our DFT code, with a search for lower electronic states (132 atoms): 2,074 s on 16 vCPUs (AMD EPYC 9755).", "LDA relaxation of the unit cell in our DFT code, with starts or steps proposed by the learned potential PET-MAD, and its Berry phases, 2 runs (12 atoms): 55 to 107 s each on 8 vCPUs (AMD EPYC).", "LDA single points in our DFT code, with a search for lower electronic states (132 atoms): 382 s on 16 vCPUs (Intel Xeon).", "HSE06 relaxation of the unit cell in our DFT code, with starts or steps proposed by the learned potential PET-MAD, 2 runs (12 atoms): 63 to 89 s each on 8 vCPUs (AMD EPYC).", "HSE06 single points in our DFT code, with a search for lower electronic states (132 atoms): 172 s on one H100.", "r²SCAN relaxation of the unit cell in our DFT code, with starts or steps proposed by the learned potential PET-MAD, and its Berry phases, 2 runs (12 atoms): 61 to 75 s each on 8 vCPUs (AMD EPYC).", "r²SCAN relaxations and elastic bands of a clean wall in our DFT code, with starts or steps proposed by the learned potential PET-MAD and a rough term for long-range fields (132 atoms): 18,900 s on 16 vCPUs (Intel Xeon).", "r²SCAN elastic band of a clean wall in our DFT code, with starts or steps proposed by the learned potential PET-MAD and a rough term for long-range fields (132 atoms): 3,156 s on 16 vCPUs (AMD EPYC).", "r²SCAN single points in our DFT code, with a search for lower electronic states (132 atoms): 1,812 s on 16 vCPUs (AMD EPYC 9755).", "PBEsol relaxation of the unit cell in our DFT code, with starts or steps proposed by the learned potential PET-MAD, and its Berry phases, 2 runs (12 atoms): 63 to 92 s each on 8 vCPUs (AMD EPYC).", "PBEsol relaxations and elastic bands of a clean wall in our DFT code, with starts or steps proposed by the learned potential PET-MAD and a rough term for long-range fields (132 atoms): 8,242 s on 16 vCPUs (AMD EPYC).", "PBEsol elastic band of a clean wall in our DFT code, with starts or steps proposed by the learned potential PET-MAD and a rough term for long-range fields (132 atoms): 2,759 s on 16 vCPUs (AMD EPYC).", "PBEsol single points in our DFT code, with a search for lower electronic states (132 atoms): 446 s on 16 vCPUs (AMD EPYC 9755)."]}